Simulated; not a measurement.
{"formula": "Ba4RhNBr2", "space_group": "P2/m", "property": "Bader charges", "method": {"name": "r²SCAN+rVV10, with Bader's analysis of the density", "program": "our DFT code", "known_error": "In our tests on over 100 crystals, our DFT code's and VASP's mean charges of an element differed by 0.01 e in the median, and by about 0.3 e at most, in perchlorates, where our DFT code's match a calculation with all the electrons."}, "notes": ["Sites are numbered by element in the order of the structure's list, and are given only where an element's atoms differ by 0.05 e or more.", "A Bader charge is not an oxidation state: in a salt it's usually smaller, and in an alloy it also counts how the atoms share the space.", "Our own script averages the atoms' charges, and gives any maximum of the density on a bond between two like atoms of a non-metal or metalloid to those atoms."], "caution": "The crystal's structure or ground state is in some doubt; see the notes after the results.", "values": {"mean_charges_e": {"Ba": 1.26, "Rh": -1.52, "N": -1.84, "Br": -0.83}, "charges_of_unlike_sites_e": {"Ba1": 1.29, "Ba2": 1.22}, "mean_basin_volumes_Å3": {"Ba": 28.3, "Rh": 34.7, "N": 22.8, "Br": 40.1}}, "structure": {"cell": {"a": 7.443, "b": 4.293, "c": 8.235, "beta": 107.41}, "sites": [["Ba", "2m", 0.2786, 0, 0.8085], ["Ba", "2n", 0.2577, 0.5, 0.1966], ["Rh", "1a", 0, 0, 0], ["N", "1e", 0.5, 0.5, 0], ["Br", "1f", 0, 0.5, 0.5], ["Br", "1g", 0.5, 0, 0.5]], "relaxed_in": "r²SCAN+rVV10", "starting_structure": "a calculated one from the Alexandria database"}, "ground_state": {"method": "r²SCAN+rVV10", "program": "our DFT code", "energy_above_hull_meV_per_atom": 10, "magnetic_order": "none"}, "notes_on_the_results": {"notes": ["The remaining notes are on the crystal's structure and ground state.", "In our tests on compounds of Rh, Ir, Pd, Pt or Au with oxygen or a halogen, so narrow a gap in r²SCAN+rVV10 was typically 45 to 65% narrower than HSE06's, which may itself be too wide."]}, "run_times": {"this_property": ["Our DFT code, r²SCAN+rVV10 single point with Bader charges (8 atoms, 168 k-points): 53 s on 4 vCPUs (Intel Xeon)."]}}